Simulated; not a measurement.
{"formula": "AgCu5Br12", "space_group": "P-1", "property": "relaxed structure and formation energy", "method": {"name": "r²SCAN+U+rVV10 (U = 3 eV on Cu)", "program": "dft", "known_error": "On oxides, oxysalts and halides of mono- and divalent Cu in our tests, each left out of the fit of its elements' energies, it missed measured formation enthalpies by 0.02 eV per atom on average. Its competing phases and elements may have used any of our builds. Put on one zero, their energies agreed within 0.13 meV per atom in nine of ten, but about one magnetic run in fifty ended in another state."}, "notes": ["The hull is built from a list of measured and predicted phases of these elements, in the same method. Most of those were relaxed by a learned potential and then loosely by DFT, which in a few left the potential's cell as it was.", "The energies of the metals with a U, and of O₂, F₂ and Cl₂, each have a shift that is fitted to measured formation enthalpies.", "A label such as Cu1 counts that element's sites, in the structure's order.", "The formation energy is relative to fcc Ag, Cu's fitted energy and solid Br₂.", "Our list of phases has no other structure of this formula, so none was compared.", "In our tests on five chlorides and bromides, the gap in r²SCAN with a U was up to 1.5 eV too narrow.", "r²SCAN+U+rVV10 can choose the wrong magnetic order, or give one to a crystal that really has none.", "Where Cu is beyond divalent, the gap and the moments can be false: r²SCAN with a U gave both to LaCuO₃, whose films are paramagnetic metals (Wang et al., arXiv:2504.07369, 2025)."], "caution": "Some of these results are doubtful; see the notes after them.", "structure": {"cell": {"a": 6.378, "b": 6.369, "c": 12.352, "alpha": 85.41, "beta": 80.73, "gamma": 68.01}, "sites": [["Ag", "1a", 0, 0, 0], ["Cu", "1f", 0.5, 0, 0.5], ["Cu", "2i", 0.1676, 0.6669, 0.501], ["Cu", "2i", 0.3351, 0.3336, -0.0003], ["Br", "2i", 0.0918, 0.3078, 0.8742], ["Br", "2i", 0.1525, 0.3886, 0.3815], ["Br", "2i", 0.1814, 0.9442, 0.6203], ["Br", "2i", 0.2662, 0.0476, 0.125], ["Br", "2i", 0.4258, 0.6159, 0.8786], ["Br", "2i", 0.4835, 0.7222, 0.381]], "relaxed_in": "r²SCAN+U+rVV10 (U = 3 eV on Cu)", "before_relaxation": {"source": "a calculated one from the Alexandria database", "space_group": "P-1", "cell": {"a": 6.642, "b": 6.658, "c": 13.259, "alpha": 89.03, "beta": 87.25, "gamma": 74.44}, "sites": [["Ag", "1a", 0, 0, 0], ["Cu", "1f", 0.5, 0, 0.5], ["Cu", "2i", 0.1663, 0.6664, 0.4999], ["Cu", "2i", 0.335, 0.3357, 0.0002], ["Br", "2i", 0.0898, 0.2885, 0.8822], ["Br", "2i", 0.1072, 0.4045, 0.3887], ["Br", "2i", 0.2263, 0.9282, 0.6114], ["Br", "2i", 0.2766, 0.0786, 0.118], ["Br", "2i", 0.413, 0.5978, 0.889], ["Br", "2i", 0.4395, 0.7386, 0.3884]]}}, "values": {"formation_energy_eV_per_atom": -0.423, "energy_above_hull_meV_per_atom": 4, "band_gap_eV": 0.59, "density_g_per_cm3": 5.01, "volume_Å3_per_atom": 25.5, "magnetic_order": "antiferromagnetic", "kind_of_order_is_decided_in_this_method": true, "net_moment_μB_per_formula_unit": 0.0, "dimensions_of_bonding": 2, "is_polar": false, "nearest_neighbours_Å": {"Cu–Br": 2.42, "Ag–Br": 2.58}, "neighbours": {"Ag": "6 Br (4 at 2.58 and 2 at 3.15 Å) [AgBr₆ octahedron, uneven bonds, angles 86 to 94°]", "Cu1, Cu2 and Cu3": "6 Br (4 at 2.42 to 2.44 and 2 at 3.07 to 3.11 Å) [CuBr₆ octahedron, uneven bonds, angles 87 to 94°]", "Br1 and Br4": "2 Cu (1 at 2.42 and 1 at 3.07 to 3.10 Å) and 1 Ag at 2.58 Å", "Br2, Br3 and Br6": "3 Cu (2 at 2.42 to 2.44 and 1 at 3.09 to 3.11 Å, the nearest two 93° apart)", "Br5": "2 Cu at 2.42 Å (93° apart) and 1 Ag at 3.15 Å"}, "shortest_distances_of_other_pairs_Å": {"Cu–Cu": 3.5, "Ag–Cu": 3.53}, "lowest_mixture_of_other_formulas": [{"formula": "CuBr2", "space_group": "C2/m", "share_of_atoms": 0.833, "formation_energy_eV_per_atom": -0.451, "structure_is_from": "the Materials Project"}, {"formula": "Ag3Br4", "space_group": "C2/m", "share_of_atoms": 0.13, "formation_energy_eV_per_atom": -0.397, "structure_is_by_analogy": true}, {"formula": "Br2", "share_of_atoms": 0.037}], "energy_above_that_mixture_meV_per_atom": 4}, "notes_on_the_results": {"notes": ["DFT reaches this structure both by itself and after a learned potential has taken the relaxation's first steps. No distortion of lower symmetry was looked for, except any that an order of spins or orbitals brings, so the crystal may be unstable against one.", "Through its 6 Br, Ag shares edges with 6 Cu. Through their 6 Br, Cu1 and Cu2 each share edges with 6 Cu. Through its 6 Br, Cu3 shares edges with 3 Ag and 3 Cu.", "The strongest bonds, judged by their lengths, form layers and chains, and the shortest contact between those is Cu–Br at 3.09 Å. That joins two of one kind of part, and not parts of different kinds.", "Occupations of the d shells' natural orbitals, out of 1 for each spin, with U = 3 eV on Cu: Cu1, majority 1.00 × 3, 0.99 × 2 and minority 1.00 × 3, 0.99, 0.57; Cu2, majority 1.00 × 3, 0.99 × 2 and minority 1.00 × 3, 0.99, 0.57; Cu3, majority 1.00 × 3, 0.99 × 2 and minority 1.00 × 3, 0.99, 0.58.", "The electrons with a U may settle in several states, and this is the lowest that a search found in this cell.", "Whether the band gap is direct is left open, since the calculated cell, of 36 atoms, is nearly 6 copies of a smaller one, whose bands it folds together."]}, "run_times": {"relaxation_and_ground_state": ["The learned potential PET-MAD, first guess at the structure, which DFT may not use (18 atoms): 16 s on 4 vCPUs (Intel Xeon).", "r²SCAN+U+rVV10 single point, 61 runs: from 4 s (18 atoms, 50 k-points, light settings) to 89 s (36 atoms, 32 k-points, spin-polarised, light settings) on 16 vCPUs, summing to 31 min.", "r²SCAN+U+rVV10 search for the lowest filling of the orbitals, 2 runs (18 atoms, spin-polarised, light settings): 1.8 min (9 k-points) and 3.5 min (6 k-points) on 4 vCPUs (Intel Xeon).", "r²SCAN+U+rVV10 search for the lowest filling of the orbitals (36 atoms, 4 k-points, spin-polarised, light settings): 21 s on 16 vCPUs (Intel Xeon).", "r²SCAN+U+rVV10 relaxation, 8 runs (spin-polarised): from 20 s (18 atoms, 24 k-points, 2 steps) to 2.4 min (36 atoms, 48 k-points, 2 steps) on 16 vCPUs, summing to 8.8 min.", "r²SCAN+U+rVV10 single point with band energies, 3 runs (36 atoms, 48 k-points, spin-polarised): from 2.0 min (bands at 15 k-points) to 6.9 min (bands at 72 k-points) on 16 vCPUs (Intel Xeon), summing to 14 min.", "Together these used 15 vCPU-hours."]}}